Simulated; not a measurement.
{"material": "amorphous La₀.₉Tm₀.₁O₁.₅ on AlGaAs₂", "family": "amorphous insulators on silicon, germanium and other cubic channels", "design": {"channel": "AlGaAs2", "host": "La", "guest": "Tm", "share": 0.1, "nitrogen": 0}, "what": "one periodic stack of amorphous La₀.₉Tm₀.₁O₁.₅ and AlGaAs₂(001), with two interfaces", "formula": "Al24Ga24La43Tm5As40O84", "method": "A stack is periodic, with two abrupt interfaces on AlGaAs₂(001), and has no native oxide, interlayer, hydrogen or fixed charge. Both of the channel's faces end in Al and Ga. The insulator has just enough extra anions to take the electrons of the faces' cut bonds. The channel is an unstrained, ordered cell of eight atoms, and not a random alloy. The insulator was melted and quenched between the faces by the learned potential PET-MAD, with every mass set to 25 u, under restraints that keep the channel whole, its back bonds free of anions, the anions apart and the film unpolarised. Then r²SCAN relaxed it for up to about eight steps at one k-point, with the channel's inner planes held, and lined up the two sides by the potentials at their atoms. The insulator's edges are medians over 6 cells of the glass alone, which PET-MAD quenched and r²SCAN relaxed. They are from PBE0 with 1/ε∞ of exact exchange, in one snapshot of PET-MAD's zero-point and 300 K vibrations. The channel's edges are HSE06's at r²SCAN's lattice, with the valence edge raised as spin–orbit coupling raises r²SCAN's. The code is our DFT code, but for the channel's lattice and spin–orbit shift and the glass's ε∞, which are VASP's.", "check_against_measurements": {"summary": "This method failed its check, against internal photoemission from one group on 12 channels and photoemission from seven groups on silicon. Between channels, a change in the insulator's conduction edge over the channel's valence edge was 0.68 eV off (root mean square), where 0.5 was allowed and predicting no change gives 0.70. A change of insulator was 0.69 eV off for electrons, against 0.64, and 0.87 for holes, against 0.92. Without silica, both were about twice as far off as predicting no change. Against internal photoemission, the conduction edges of insulators other than silica lay 0.5 eV too low on silicon, on average, and 0.5 eV too high on germanium. Barriers for holes were 0.7 eV too high on average, and Al₂O₃'s and HfO₂'s on silicon 0.9 to 2.3 eV too high. Nine of the alloy channels weren't compared, SiGe among them. The channel's gap, which the barrier for electrons subtracts, is unchecked, as are the density, the permittivity and the bonds.", "properties": {}}, "known_limit": "Where our DFT code holds a lanthanide's 4f shell in the core, it uses pslibrary's PAW files with an added f projector. That projector was set by agreement with VASP, so a repeat in VASP isn't wholly independent.", "caveats": ["The potential feels no long-range field, and it sets where the ions near the interface end up, and so the interface's dipole. Melting eight pairs again in r²SCAN moved their mean barriers by up to 0.7 eV, and the standard errors leave that out.", "A stack has a gap if r²SCAN gives it over 0.3 eV at its one k-point. The others are averaged in, and the mean is unsound if they are the majority.", "The learned potential treated Tm as Lu. DFT has Tm with its 4f shell in the core, so the edges leave out any 4f levels.", "By our own rule, a cell is partly crystallised if its cations' strongest Bragg peak is over half a perfect crystal's. Glassy ones have 0.15 to 0.4 of it, and some lie between.", "The hybrid's gaps of these glasses can miss those of real films by about 2 eV either way. Silica's is 9.9 eV against a measured 8.9 (Afanas'ev and Stesmans, 2000)."], "this_stack": {"electron_barrier_ev": 1.107, "hole_barrier_ev": 2.236, "r2scan_gap_at_one_k_point_ev": 2.181}, "mean_of_all_stacks": {"electron_barrier_ev": 1.108, "hole_barrier_ev": 2.237, "percent_with_a_gap": 100.0}, "partly_crystallised": false, "strongest_bragg_peak_of_the_cations": 0.239, "mean_atom_of_the_channel_faces": {"bonds_to_insulator_anions": 2.0, "bonds_to_insulator_cations": 0.0, "bonds_along_the_face": 0.0, "share_with_under_four_bonds": 0.0}, "largest_force_left_ev_angstrom": 0.091, "quench_ps": 13.8, "structure_from_learned_potential": {"lattice_angstrom": [[11.347, 0.0, 0.0], [0.0, 11.347, 0.0], [0.0, 0.0, 33.745]], "sites_fractional": [["Al", 0.0421, 0.0153, 0.4255], ["Ga", 0.2333, 0.2283, 0.4217], ["Al", 0.978, 0.4898, 0.4269], ["Ga", 0.2876, 0.764, 0.4112], ["Al", 0.4613, 0.0025, 0.4186], ["Ga", 0.7925, 0.2551, 0.4233], ["Al", 0.5247, 0.5236, 0.4217], ["Ga", 0.727, 0.7428, 0.4202], ["As", 0.1215, 0.3794, 0.3831], ["As", 0.3667, 0.1349, 0.3745], ["As", 0.1317, 0.8752, 0.3781], ["As", 0.3883, 0.6161, 0.3748], ["As", 0.6315, 0.3657, 0.3842], ["As", 0.8947, 0.1175, 0.3806], ["As", 0.6188, 0.8883, 0.3807], ["As", 0.8766, 0.6313, 0.382], ["Al", 0.0042, 0.2529, 0.3372], ["Ga", 0.2486, 0.0003, 0.3345], ["Al", 0.0003, 0.751, 0.3373], ["Ga", 0.2471, 0.496, 0.3367], ["Al", 0.5053, 0.2553, 0.3368], ["Ga", 0.7538, 0.002, 0.3379], ["Al", 0.5064, 0.7555, 0.3357], ["Ga", 0.7516, 0.5003, 0.3389], ["As", 0.1246, 0.125, 0.2942], ["As", 0.3754, 0.375, 0.2942], ["As", 0.1246, 0.625, 0.2942], ["As", 0.3754, 0.875, 0.2942], ["As", 0.6246, 0.125, 0.2942], ["As", 0.8754, 0.375, 0.2942], ["As", 0.6246, 0.625, 0.2942], ["As", 0.8754, 0.875, 0.2942], ["Al", 0.0, 0.0, 0.2522], ["Ga", 0.25, 0.25, 0.2522], ["Al", 0.0, 0.5, 0.2522], ["Ga", 0.25, 0.75, 0.2522], ["Al", 0.5, 0.0, 0.2522], ["Ga", 0.75, 0.25, 0.2522], ["Al", 0.5, 0.5, 0.2522], ["Ga", 0.75, 0.75, 0.2522], ["As", 0.1246, 0.375, 0.2102], ["As", 0.3754, 0.125, 0.2102], ["As", 0.1246, 0.875, 0.2102], ["As", 0.3754, 0.625, 0.2102], ["As", 0.6246, 0.375, 0.2102], ["As", 0.8754, 0.125, 0.2102], ["As", 0.6246, 0.875, 0.2102], ["As", 0.8754, 0.625, 0.2102], ["Al", 0.0, 0.25, 0.1681], ["Ga", 0.25, 0.0, 0.1681], ["Al", 0.0, 0.75, 0.1681], ["Ga", 0.25, 0.5, 0.1681], ["Al", 0.5, 0.25, 0.1681], ["Ga", 0.75, 0.0, 0.1681], ["Al", 0.5, 0.75, 0.1681], ["Ga", 0.75, 0.5, 0.1681], ["As", 0.1246, 0.125, 0.1261], ["As", 0.3754, 0.375, 0.1261], ["As", 0.1246, 0.625, 0.1261], ["As", 0.3754, 0.875, 0.1261], ["As", 0.6246, 0.125, 0.1261], ["As", 0.8754, 0.375, 0.1261], ["As", 0.6246, 0.625, 0.1261], ["As", 0.8754, 0.875, 0.1261], ["Al", 0.0026, 0.9976, 0.0845], ["Ga", 0.2484, 0.2504, 0.0846], ["Al", 0.9973, 0.5025, 0.0818], ["Ga", 0.251, 0.7486, 0.0835], ["Al", 0.5012, 0.9994, 0.0841], ["Ga", 0.748, 0.2523, 0.0834], ["Al", 0.5011, 0.4983, 0.083], ["Ga", 0.7545, 0.7453, 0.0825], ["As", 0.1194, 0.3703, 0.0419], ["As", 0.3759, 0.1261, 0.0427], ["As", 0.1252, 0.8721, 0.0406], ["As", 0.3721, 0.6193, 0.0404], ["As", 0.6238, 0.3747, 0.0369], ["As", 0.8775, 0.1257, 0.0438], ["As", 0.6274, 0.8755, 0.0421], ["As", 0.8792, 0.6261, 0.0344], ["Al", 0.0185, 0.2237, 0.9999], ["Ga", 0.2346, 0.0194, 0.002], ["Al", 0.9805, 0.782, 0.9935], ["Ga", 0.2582, 0.4736, 0.9998], ["Al", 0.4652, 0.2715, 0.998], ["Ga", 0.7761, 0.9814, 0.0031], ["Al", 0.5202, 0.7304, 0.0028], ["Ga", 0.7303, 0.521, 0.9923], ["O", 0.7455, 0.2006, 0.7103], ["O", 0.7106, 0.2356, 0.8838], ["O", 0.3569, 0.235, 0.7994], ["La", 0.6243, 0.6337, 0.6957], ["O", 0.965, 0.9211, 0.6229], ["La", 0.3009, 0.3982, 0.7485], ["O", 0.6087, 0.7875, 0.5508], ["O", 0.928, 0.9487, 0.8727], ["La", 0.6443, 0.5858, 0.5098], ["O", 0.0534, 0.2357, 0.6616], ["La", 0.9781, 0.7405, 0.8778], ["O", 0.8364, 0.5759, 0.5344], ["O", 0.9439, 0.9943, 0.718], ["O", 0.6089, 0.3556, 0.6195], ["O", 0.9611, 0.295, 0.8647], ["O", 0.6864, 0.2037, 0.7993], ["O", 0.4587, 0.7882, 0.9596], ["La", 0.5285, 0.224, 0.839], ["O", 0.6826, 0.6307, 0.8494], ["La", 0.9477, 0.1453, 0.6062], ["La", 0.0288, 0.4466, 0.6682], ["La", 0.7294, 0.0037, 0.7261], ["La", 0.6653, 0.8262, 0.8262], ["La", 0.4275, 0.4304, 0.5893], ["O", 0.8094, 0.5869, 0.6601], ["O", 0.1894, 0.5393, 0.9556], ["O", 0.4393, 0.7477, 0.6986], ["Tm", 0.4326, 0.7259, 0.5654], ["La", 0.7651, 0.4822, 0.5998], ["La", 0.6265, 0.1813, 0.5813], ["O", 0.6626, 0.3845, 0.5181], ["Tm", 0.9985, 0.1841, 0.7225], ["O", 0.3749, 0.259, 0.7035], ["O", 0.8772, 0.3843, 0.4423], ["O", 0.3796, 0.6421, 0.8922], ["La", 0.9197, 0.7746, 0.6716], ["O", 0.0511, 0.7634, 0.9483], ["O", 0.171, 0.8289, 0.8854], ["O", 0.3247, 0.5754, 0.5459], ["O", 0.3874, 0.8701, 0.5274], ["O", 0.9427, 0.3774, 0.7274], ["La", 0.3339, 0.4972, 0.8485], ["O", 0.4654, 0.478, 0.467], ["O", 0.1026, 0.6904, 0.6352], ["O", 0.5115, 0.1976, 0.9553], ["O", 0.8979, 0.9033, 0.9799], ["O", 0.1492, 0.1072, 0.4481], ["La", 0.1491, 0.8758, 0.6009], ["La", 0.5767, 0.6497, 0.9111], ["O", 0.9916, 0.9357, 0.4665], ["O", 0.7102, 0.0469, 0.9586], ["La", 0.2713, 0.1835, 0.6435], ["O", 0.1243, 0.7683, 0.5411], ["O", 0.0146, 0.715, 0.8137], ["La", 0.4696, 0.9328, 0.6615], ["O", 0.2852, 0.0142, 0.6773], ["O", 0.1391, 0.3906, 0.5296], ["O", 0.9811, 0.1608, 0.531], ["La", 0.227, 0.882, 0.4907], ["O", 0.2814, 0.9754, 0.9508], ["O", 0.7097, 0.8358, 0.6753], ["La", 0.0039, 0.5512, 0.7721], ["La", 0.5314, 0.9761, 0.9362], ["O", 0.4328, 0.0801, 0.8834], ["La", 0.8756, 0.3468, 0.5142], ["O", 0.3547, 0.7881, 0.6177], ["O", 0.9531, 0.5432, 0.888], ["O", 0.7349, 0.4631, 0.9401], ["O", 0.8123, 0.2817, 0.5778], ["O", 0.6922, 0.025, 0.5351], ["O", 0.6092, 0.7039, 0.766], ["La", 0.2978, 0.9456, 0.8496], ["O", 0.238, 0.4592, 0.6232], ["O", 0.6328, 0.4366, 0.7389], ["Tm", 0.7818, 0.3205, 0.7587], ["La", 0.2593, 0.7323, 0.9416], ["La", 0.3296, 0.0856, 0.7453], ["La", 0.7912, 0.4347, 0.8662], ["La", 0.8389, 0.1184, 0.8389], ["O", 0.6207, 0.6354, 0.9816], ["O", 0.755, 0.0661, 0.6159], ["O", 0.4176, 0.263, 0.5453], ["O", 0.8932, 0.8859, 0.5411], ["O", 0.5341, 0.4277, 0.8454], ["O", 0.5599, 0.5722, 0.5753], ["La", 0.0545, 0.9872, 0.9237], ["La", 0.1947, 0.2067, 0.5251], ["O", 0.4717, 0.8756, 0.8163], ["O", 0.807, 0.4717, 0.7984], ["O", 0.9411, 0.2823, 0.9601], ["O", 0.3766, 0.8847, 0.4367], ["O", 0.0387, 0.5507, 0.4693], ["Tm", 0.6084, 0.5346, 0.7948], ["La", 0.5141, 0.2764, 0.4836], ["O", 0.6225, 0.629, 0.4382], ["O", 0.7791, 0.1874, 0.4732], ["O", 0.8011, 0.9434, 0.7903], ["O", 0.3502, 0.3547, 0.9784], ["La", 0.0582, 0.4084, 0.9196], ["O", 0.9701, 0.4534, 0.6042], ["La", 0.2516, 0.5074, 0.4809], ["O", 0.1718, 0.0948, 0.8772], ["La", 0.0089, 0.8865, 0.7735], ["O", 0.9819, 0.7244, 0.7327], ["O", 0.1275, 0.1327, 0.978], ["O", 0.1701, 0.0944, 0.5886], ["La", 0.4061, 0.7668, 0.7648], ["O", 0.2971, 0.2934, 0.4674], ["O", 0.5124, 0.9959, 0.7249], ["La", 0.1191, 0.5564, 0.5746], ["La", 0.7618, 0.885, 0.5893], ["Tm", 0.8675, 0.0376, 0.5036], ["O", 0.4093, 0.5622, 0.7857], ["O", 0.7563, 0.7921, 0.4722], ["La", 0.5666, 0.3017, 0.6837], ["O", 0.2324, 0.3447, 0.8837], ["O", 0.163, 0.2114, 0.7488], ["O", 0.618, 0.8416, 0.8941], ["O", 0.1758, 0.5245, 0.7145], ["La", 0.5787, 0.9066, 0.4963], ["La", 0.2974, 0.6254, 0.6652], ["La", 0.1258, 0.2479, 0.823], ["O", 0.2326, 0.7089, 0.4599], ["O", 0.9385, 0.1887, 0.7849], ["La", 0.3052, 0.1925, 0.924], ["O", 0.4721, 0.5089, 0.6692], ["La", 0.7292, 0.2476, 0.9505], ["La", 0.9448, 0.7337, 0.4985], ["O", 0.23, 0.9273, 0.7829], ["O", 0.5091, 0.0757, 0.461], ["O", 0.1668, 0.443, 0.8026], ["O", 0.4791, 0.1343, 0.634]]}, "structure_after_r2scan": {"lattice_angstrom": [[11.347, 0.0, 0.0], [0.0, 11.347, 0.0], [0.0, 0.0, 33.745]], "sites_fractional": [["Al", 0.0376, 0.0136, 0.4248], ["Ga", 0.223, 0.2326, 0.4216], ["Al", 0.9725, 0.4916, 0.426], ["Ga", 0.2908, 0.7624, 0.4096], ["Al", 0.4569, 0.0058, 0.4175], ["Ga", 0.7872, 0.2571, 0.4227], ["Al", 0.5224, 0.5294, 0.4223], ["Ga", 0.7211, 0.7519, 0.4202], ["As", 0.1161, 0.3823, 0.382], ["As", 0.361, 0.1402, 0.3746], ["As", 0.1315, 0.8739, 0.3779], ["As", 0.3903, 0.6161, 0.373], ["As", 0.6287, 0.369, 0.3845], ["As", 0.8909, 0.1182, 0.3803], ["As", 0.6145, 0.8922, 0.3792], ["As", 0.8701, 0.6352, 0.382], ["Al", 0.0023, 0.2517, 0.3371], ["Ga", 0.2483, 0.0005, 0.3348], ["Al", 0.9992, 0.7504, 0.3376], ["Ga", 0.2464, 0.4955, 0.3365], ["Al", 0.5044, 0.2557, 0.3373], ["Ga", 0.7537, 0.0028, 0.3375], ["Al", 0.507, 0.7565, 0.335], ["Ga", 0.7497, 0.5004, 0.3392], ["As", 0.1246, 0.125, 0.2942], ["As", 0.3754, 0.375, 0.2942], ["As", 0.1246, 0.625, 0.2942], ["As", 0.3754, 0.875, 0.2942], ["As", 0.6246, 0.125, 0.2942], ["As", 0.8754, 0.375, 0.2942], ["As", 0.6246, 0.625, 0.2942], ["As", 0.8754, 0.875, 0.2942], ["Al", 0.0, 0.0, 0.2522], ["Ga", 0.25, 0.25, 0.2522], ["Al", 0.0, 0.5, 0.2522], ["Ga", 0.25, 0.75, 0.2522], ["Al", 0.5, 0.0, 0.2522], ["Ga", 0.75, 0.25, 0.2522], ["Al", 0.5, 0.5, 0.2522], ["Ga", 0.75, 0.75, 0.2522], ["As", 0.1246, 0.375, 0.2102], ["As", 0.3754, 0.125, 0.2102], ["As", 0.1246, 0.875, 0.2102], ["As", 0.3754, 0.625, 0.2102], ["As", 0.6246, 0.375, 0.2102], ["As", 0.8754, 0.125, 0.2102], ["As", 0.6246, 0.875, 0.2102], ["As", 0.8754, 0.625, 0.2102], ["Al", 0.0, 0.25, 0.1681], ["Ga", 0.25, 0.0, 0.1681], ["Al", 0.0, 0.75, 0.1681], ["Ga", 0.25, 0.5, 0.1681], ["Al", 0.5, 0.25, 0.1681], ["Ga", 0.75, 0.0, 0.1681], ["Al", 0.5, 0.75, 0.1681], ["Ga", 0.75, 0.5, 0.1681], ["As", 0.1246, 0.125, 0.1261], ["As", 0.3754, 0.375, 0.1261], ["As", 0.1246, 0.625, 0.1261], ["As", 0.3754, 0.875, 0.1261], ["As", 0.6246, 0.125, 0.1261], ["As", 0.8754, 0.375, 0.1261], ["As", 0.6246, 0.625, 0.1261], ["As", 0.8754, 0.875, 0.1261], ["Al", 0.0027, 0.9969, 0.0846], ["Ga", 0.2474, 0.2509, 0.085], ["Al", 0.9973, 0.5018, 0.0819], ["Ga", 0.2516, 0.7475, 0.084], ["Al", 0.5015, 0.9989, 0.0845], ["Ga", 0.7485, 0.2516, 0.0839], ["Al", 0.5008, 0.4978, 0.0829], ["Ga", 0.7545, 0.7443, 0.0826], ["As", 0.1173, 0.3676, 0.0421], ["As", 0.3749, 0.1255, 0.0442], ["As", 0.1254, 0.87, 0.0415], ["As", 0.3692, 0.6167, 0.0409], ["As", 0.6234, 0.3716, 0.038], ["As", 0.8758, 0.1238, 0.0446], ["As", 0.6256, 0.8734, 0.0428], ["As", 0.8771, 0.6228, 0.0348], ["Al", 0.016, 0.2199, 0.0003], ["Ga", 0.2355, 0.0176, 0.0034], ["Al", 0.9798, 0.7788, 0.9952], ["Ga", 0.2555, 0.4703, 0.9995], ["Al", 0.4646, 0.269, 0.9997], ["Ga", 0.7741, 0.9794, 0.0037], ["Al", 0.5186, 0.7268, 0.0041], ["Ga", 0.7266, 0.5157, 0.9929], ["O", 0.7696, 0.1867, 0.7109], ["O", 0.7042, 0.2275, 0.8826], ["O", 0.3477, 0.2192, 0.8007], ["La", 0.5989, 0.6537, 0.6938], ["O", 0.9466, 0.9271, 0.6228], ["La", 0.2965, 0.3918, 0.7488], ["O", 0.5952, 0.7798, 0.5487], ["O", 0.9267, 0.9436, 0.8775], ["La", 0.6304, 0.5747, 0.5116], ["O", 0.0435, 0.2222, 0.6617], ["La", 0.9769, 0.7365, 0.8786], ["O", 0.8256, 0.5697, 0.5349], ["O", 0.9297, 0.9746, 0.718], ["O", 0.5965, 0.3529, 0.6252], ["O", 0.9541, 0.2911, 0.8641], ["O", 0.689, 0.1755, 0.7959], ["O", 0.4563, 0.7828, 0.9609], ["La", 0.5281, 0.2066, 0.8361], ["O", 0.6683, 0.6201, 0.8502], ["La", 0.9295, 0.1414, 0.6068], ["La", 0.0388, 0.4277, 0.6718], ["La", 0.7188, 0.0021, 0.7336], ["La", 0.6515, 0.8146, 0.8253], ["La", 0.4123, 0.4368, 0.5985], ["O", 0.7682, 0.6288, 0.6543], ["O", 0.1865, 0.5336, 0.9552], ["O", 0.4096, 0.7724, 0.7056], ["Tm", 0.4174, 0.7238, 0.5668], ["La", 0.7484, 0.4859, 0.6037], ["La", 0.6134, 0.1881, 0.5795], ["O", 0.648, 0.3728, 0.5188], ["Tm", 0.9853, 0.1676, 0.7228], ["O", 0.3641, 0.2681, 0.6988], ["O", 0.874, 0.3849, 0.4417], ["O", 0.3778, 0.6347, 0.8921], ["La", 0.9065, 0.7855, 0.6731], ["O", 0.0491, 0.7602, 0.9498], ["O", 0.1713, 0.8245, 0.8864], ["O", 0.3048, 0.5735, 0.5501], ["O", 0.3726, 0.8648, 0.5268], ["O", 0.9404, 0.3667, 0.7312], ["La", 0.3309, 0.482, 0.8504], ["O", 0.4587, 0.482, 0.4667], ["O", 0.0851, 0.7085, 0.6346], ["O", 0.511, 0.1929, 0.9576], ["O", 0.8977, 0.9006, 0.9824], ["O", 0.1412, 0.1095, 0.4466], ["La", 0.126, 0.8771, 0.596], ["La", 0.5725, 0.6466, 0.9124], ["O", 0.9916, 0.9319, 0.4658], ["O", 0.7084, 0.0406, 0.9587], ["La", 0.2587, 0.1759, 0.6429], ["O", 0.109, 0.758, 0.5372], ["O", 0.0143, 0.7072, 0.8146], ["La", 0.4675, 0.9392, 0.661], ["O", 0.2779, 0.0146, 0.6789], ["O", 0.1069, 0.388, 0.5311], ["O", 0.9637, 0.1545, 0.5303], ["La", 0.2155, 0.8727, 0.4883], ["O", 0.2842, 0.9739, 0.9525], ["O", 0.6683, 0.8516, 0.6817], ["La", 0.0023, 0.5441, 0.7728], ["La", 0.527, 0.9718, 0.9375], ["O", 0.4303, 0.0788, 0.8847], ["La", 0.8645, 0.3396, 0.5146], ["O", 0.3389, 0.7995, 0.6173], ["O", 0.9446, 0.54, 0.8892], ["O", 0.7271, 0.4578, 0.9407], ["O", 0.802, 0.2851, 0.5795], ["O", 0.6798, 0.0217, 0.5342], ["O", 0.5902, 0.6955, 0.7673], ["La", 0.293, 0.9482, 0.8504], ["O", 0.2127, 0.4661, 0.6277], ["O", 0.6117, 0.4067, 0.7406], ["Tm", 0.772, 0.3139, 0.759], ["La", 0.258, 0.7258, 0.9414], ["La", 0.3199, 0.079, 0.7449], ["La", 0.7838, 0.4305, 0.8663], ["La", 0.8396, 0.107, 0.8418], ["O", 0.6213, 0.6339, 0.9831], ["O", 0.7301, 0.0648, 0.6152], ["O", 0.3967, 0.2683, 0.5467], ["O", 0.8865, 0.8832, 0.542], ["O", 0.5277, 0.4088, 0.8434], ["O", 0.5451, 0.5653, 0.5743], ["La", 0.0549, 0.9817, 0.9267], ["La", 0.175, 0.2062, 0.5259], ["O", 0.4651, 0.8913, 0.8103], ["O", 0.793, 0.4635, 0.7985], ["O", 0.9374, 0.2725, 0.9599], ["O", 0.3768, 0.8843, 0.435], ["O", 0.0334, 0.5577, 0.4673], ["Tm", 0.5963, 0.5218, 0.7937], ["La", 0.4918, 0.277, 0.4853], ["O", 0.6198, 0.6361, 0.4398], ["O", 0.7753, 0.1836, 0.4712], ["O", 0.7998, 0.9251, 0.7958], ["O", 0.3517, 0.3532, 0.9796], ["La", 0.0504, 0.402, 0.9194], ["O", 0.9512, 0.4664, 0.6136], ["La", 0.24, 0.5098, 0.485], ["O", 0.1674, 0.0913, 0.8788], ["La", 0.0024, 0.8782, 0.7749], ["O", 0.9755, 0.7158, 0.7323], ["O", 0.1282, 0.1307, 0.9797], ["O", 0.152, 0.0924, 0.5874], ["La", 0.3806, 0.7534, 0.7705], ["O", 0.2801, 0.2999, 0.4678], ["O", 0.52, 0.0586, 0.7163], ["La", 0.0968, 0.5533, 0.5773], ["La", 0.7455, 0.8842, 0.5872], ["Tm", 0.8532, 0.0274, 0.5005], ["O", 0.3982, 0.5496, 0.7872], ["O", 0.7537, 0.8193, 0.4695], ["La", 0.5643, 0.2531, 0.6858], ["O", 0.2267, 0.3374, 0.8857], ["O", 0.1593, 0.2052, 0.746], ["O", 0.6051, 0.838, 0.8929], ["O", 0.1706, 0.5266, 0.7187], ["La", 0.5624, 0.9039, 0.4955], ["La", 0.2702, 0.6531, 0.6675], ["La", 0.1218, 0.2383, 0.8228], ["O", 0.2399, 0.7006, 0.4575], ["O", 0.9497, 0.1549, 0.7874], ["La", 0.3031, 0.19, 0.9258], ["O", 0.4472, 0.5616, 0.6583], ["La", 0.7232, 0.2419, 0.9497], ["La", 0.9301, 0.728, 0.4983], ["O", 0.2189, 0.9226, 0.7846], ["O", 0.5003, 0.0781, 0.4606], ["O", 0.1619, 0.4342, 0.8043], ["O", 0.4649, 0.1304, 0.6309]]}, "definitions": "The barrier for holes is the channel's valence edge less the insulator's, and that for electrons is the insulator's conduction edge less the channel's. By our own rule, the glass's valence edge passes over one filled level for every 20 anions, which in oxides usually puts it 0.2 to 0.7 eV under the highest, and with nitrogen can put it further. Its conduction edge passes over up to as many empty levels that are spread over fewer than ten atoms.", "run_times": ["r²SCAN and HSE06 on the channel's crystal in our DFT code (8 atoms): 41 s on 16 vCPUs (AMD EPYC).", "melt, quench and vibrations of the glass with PET-MAD, 6 runs (95 atoms): 990 to 1,668 s each on 4 vCPUs (AMD EPYC, Intel Xeon).", "r²SCAN relaxation of the glass in our DFT code, 6 runs (95 atoms): 172 to 1,456 s each on 16 vCPUs (AMD EPYC, Intel Xeon).", "levels of the glass in our DFT code, once with HSE06 and twice with dielectric-dependent PBE0, 6 runs (95 atoms): 275 to 495 s each on 16 vCPUs (AMD EPYC, Intel Xeon).", "melt and quench of the insulator on the channel with PET-MAD, 10 runs (220 atoms): 492 to 1,166 s each on 16 vCPUs (AMD EPYC, Intel Xeon).", "r²SCAN relaxation of the stack in our DFT code, 10 runs (220 atoms): 289 to 1,068 s each on 16 vCPUs (AMD EPYC, Intel Xeon)."]}